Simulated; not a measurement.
{"formula": "FrRb2Ag3P2", "space_group": "R-3m", "property": "spin–orbit splittings at the band edges", "method": {"name": "r²SCAN with spin–orbit coupling", "program": "dft", "known_error": "In our tests on 11 semiconductors with no atom heavier than tellurium, r²SCAN's split-off energies were typically 5% under the measured ones (in Carrier and Wei, arXiv:cond-mat/0403409), while its gaps are usually too narrow, and its spin splittings have had only one test against measurement (Sakano et al., arXiv:1205.3005)."}, "notes": ["The bands, and so the gap, were made self-consistent with spin–orbit coupling, with no atom moved.", "The crystal has an inversion, which with time reversal keeps every level twofold, so no band's spins are split.", "Coordinates of k are in the reciprocal axes of the conventional cell.", "The remaining notes are on the crystal's structure and ground state.", "Nearly all the compounds of Fr from which the hull is built are copies of like elements' compounds, so a missing competing phase is likelier than usual.", "The gap in r²SCAN+rVV10 is typically 20 to 30% too narrow, by our tests."], "structure": {"cell": {"a": 6.127, "c": 21.338}, "sites": [["Fr", "3a", 0, 0, 0], ["Rb", "6c", 0, 0, 0.4078], ["Ag", "9d", 0.5, 0, 0.5], ["P", "6c", 0, 0, 0.246]], "relaxed_in": "r²SCAN+rVV10", "starting_structure": "a guess, made by putting other elements into another crystal's structure, with its cell estimated from like compounds, by learned potentials and a fit to DFT's volumes"}, "values": {"r²SCAN_gap_without_the_coupling_eV": 1.53, "r²SCAN_gap_with_the_coupling_eV": 1.48, "valence_top_at": "zone-boundary point k = (0, 0, 1.5)", "conduction_bottom_at": "zone-boundary point k = (0, 0, 1.5)", "valence_spin_splitting_meV": 0, "valence_spin_splitting_coefficient_α_eV_Å": 0, "conduction_spin_splitting_meV": 0, "conduction_spin_splitting_coefficient_α_eV_Å": 0}, "ground_state": {"method": "r²SCAN+rVV10", "program": "dft", "energy_above_hull_meV_per_atom": 0, "magnetic_order": "none"}, "notes_on_the_results": {"notes": ["Without the coupling, neither edge is a threefold level that lies clear of the other bands, so no split-off energy is given."]}, "run_times": {"this_property": ["r²SCAN single point, 2 runs (8 atoms): 4 s (50 k-points) and 7 s (196 k-points) on 4 vCPUs (AMD EPYC).", "r²SCAN single point with band energies, 2 runs (8 atoms, 50 k-points): 5 s (bands at 12 k-points) and 8 s (bands at 48 k-points) on 4 vCPUs (AMD EPYC).", "r²SCAN+SOC single point with band energies (8 atoms, 50 k-points, with a search for the band edges over many further k-points): 82 s on 16 vCPUs (Intel Xeon).", "Together these used 23 vCPU-minutes."]}}